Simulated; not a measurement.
{"formula": "LaMg3", "space_group": "Fm-3m", "property": "surface energy and work function", "of": {"face": "(1 1 1)", "termination": "half a plane of Mg, with Mg at 1.08 Å and La at 2.17 Å beneath it as cut"}, "method": {"name": "r²SCAN on a slab", "program": "dft", "known_error": "In our r²SCAN tests, work functions were 0.2 eV too low on average and up to 0.7 (37 faces of 16 crystals), and five elements' mean surface energies within 21% of measurement; compounds' are untested."}, "notes": ["The surface stress is rough: in our test on one face of a metal, it went from 0.8 to 1.9 N/m with the mesh and the thickness.", "The cut leaves half of one plane on each side, and a face that ends in a whole plane can have very different values.", "The cut breaks 20.5 La–Mg (3.25 to 3.75 Å) and 16.4 Mg–Mg (3.25 Å) bonds per nm², for the two new faces together.", "The slab is bare and stoichiometric. A learned potential (PET-OMat) chose its cut and starting positions, from which r²SCAN relaxed it. A reconstruction may have been missed, and no other thickness was tried."], "caution": "The crystal's structure or ground state is in some doubt; see the notes after the results.", "values": {"surface_energy_J_per_m2": 1.04, "work_function_eV": 3.7, "tensile_surface_stress_averaged_over_directions_N_per_m": 0.2, "outer_atoms_move_out_from_slab_middle_A": {"Mg": -0.35}}, "structure": {"cell": {"a": 7.501}, "sites": [["La", "4a", 0, 0, 0], ["Mg", "4b", 0.5, 0.5, 0.5], ["Mg", "8c", 0.25, 0.25, 0.25]], "relaxed_in": "r²SCAN", "starting_structure": "a measured one from the Crystallography Open Database", "slab": {"atoms": 32, "thickness_A": 17.3, "surface_cell": {"a": 5.3, "b": 9.19, "gamma": 90.0}}}, "ground_state": {"method": "r²SCAN", "program": "dft", "energy_above_hull_meV_per_atom": 0, "magnetic_order": "none"}, "notes_on_the_results": {"notes": ["Another cut of this face gives 1.0 J/m², as the mean of its two sides.", "The remaining notes are on the crystal's structure and ground state.", "Learned potentials relaxed some other structures of this formula and put them higher, and DFT didn't calculate them, so one may still be lower."]}, "run_times": {"this_property": ["The learned potential PET-OMat, first guess at the structure, which DFT may not use (4 atoms): 9 s on 4 vCPUs (AMD EPYC).", "The learned potential PET-OMat, screening and relaxations of candidate slabs, 3 runs (at most 112 atoms): from 25 s (1 face) to 66 s (9 faces) on 16 vCPUs (AMD EPYC), summing to 2.0 min.", "r²SCAN relaxation in a fixed cell, 6 runs (cell with vacuum): from 14 s (16 atoms, 49 k-points, 4 steps) to 97 s (32 atoms, 28 k-points, 5 steps) on 16 vCPUs (AMD EPYC), summing to 4.1 min.", "r²SCAN single point, 8 runs: from 18 s (16 atoms, 121 k-points, cell with vacuum) to 97 s (32 atoms, 66 k-points, cell with vacuum) on 16 vCPUs (AMD EPYC), summing to 5.2 min.", "r²SCAN single point, 3 runs (4 atoms): from 27 s (1,815 k-points) to 51 s (2,200 k-points) on 4 vCPUs (AMD EPYC), summing to 1.8 min.", "Together these used 3.1 vCPU-hours.", "These runs were for 6 cuts of its faces together."]}}